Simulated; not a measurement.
{"formula": "RbLiTlF5", "space_group": "C2/c", "property": "refractive index and optical absorption", "method": {"name": "r²SCAN by independent particles, moved to HSE06's gap, without excitons, local fields, phonons or spin–orbit coupling", "program": "dft", "known_error": "In our tests on 54 crystals with direct gaps over 1.2 eV, it missed the refractive index measured below the gap by 3% on average, while Abbe numbers were about a quarter too high, and absorption near the edge was often only half the measured."}, "notes": ["If p, d or f levels of Tl form a band edge, spin–orbit coupling mixes them, which can brighten a weak or forbidden transition, though not one that parity forbids, and can shrink the spread between polarisations.", "The onsets rest on HSE06's gap, which is too narrow in such halides, and leave out excitons, which lower a real edge and so take back part of that error. In our tests on five, that gap lay from 1.5 eV under the measured edge of absorption to 0.3 above it.", "The remaining notes are on the crystal's structure and ground state.", "The gap of a halide in r²SCAN is typically 25 to 35% too narrow, by our tests."], "values": {"refractive_index_at_long_wavelengths": 1.47, "electronic_permittivity": 2.16, "refractive_index_at_589_nm": 1.48, "refractive_index_at_589_nm_by_polarisation": {"at 13° from c": 1.47, "at 37° from a": 1.49, "along b": 1.49}, "birefringence_at_long_wavelengths": 0.022, "birefringence_at_589_nm": 0.023, "abbe_number": 49, "onset_of_direct_absorption_at_1_per_μm_eV": 5.71, "onset_above_band_gap_eV": 0.5, "onset_of_direct_absorption_at_10_per_μm_eV": 6.1, "direct_absorption_at_589_nm_per_μm": 0, "efficiency_of_an_ideal_solar_cell_0.5_μm_thick_by_direct_absorption_percent": 0.0}, "structure": {"cell": {"a": 7.385, "b": 10.025, "c": 8.223, "beta": 114}, "sites": [["Rb", "4e", 0, 0.3409, 0.25], ["Li", "4e", 0, 0.6927, 0.25], ["Tl", "4a", 0, 0, 0], ["F", "4e", 0, 0.0731, 0.25], ["F", "8f", 0.0902, 0.1978, 0.6093], ["F", "8f", 0.199, 0.4276, 0.9029]], "relaxed_in": "r²SCAN", "starting_structure": "a calculated one from the Alexandria database"}, "ground_state": {"method": "r²SCAN", "program": "dft", "energy_above_hull_meV_per_atom": 36, "magnetic_order": "none"}, "notes_on_the_results": {"notes": ["Every transition is moved up by 1.26 eV, which makes the least direct gap 5.20 eV, as in HSE06. That is also its band gap.", "The transition across r²SCAN's least direct gap, at Γ, is forbidden or nearly so: its Kane energy 2|p|²/m is under 0.01 eV. No transition at that point up to 3.0 eV higher has a mean Kane energy of 1 eV.", "Direct absorption that is under 1 per μm, but can still matter in a thick piece, begins at the least direct gap of 5.20 eV.", "Some polarisation reaches 1 per μm at 5.67 eV, and at 5.87 eV all of them do, a spread of 0.20 eV. The first polarisation lies at 43° from a and the last at 22° from c, 87° apart.", "Up to 12 eV, the mean ε₂, smoothed by 0.1 eV, has peaks of 1.4 at 7.1 eV, 1.5 at 8.2 eV and 0.84 at 10.9 eV."]}, "run_times": {"this_property": ["HSE06 single point with band energies (16 atoms, 3×3×3 k-mesh, bands at 6 k-points): 19 s on 16 vCPUs (Intel Xeon).", "r²SCAN single point with independent-particle optics (16 atoms, 63 k-points, 116 bands, k·p interpolation between the k-points): 86 s on 4 vCPUs (Intel Xeon).", "r²SCAN single point with independent-particle optics (16 atoms, 63 k-points, 1 k-point for the optics, 31 empty bands): 40 s on 4 vCPUs (Intel Xeon).", "Together these used 13 vCPU-minutes."]}}